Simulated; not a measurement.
{"formula": "C26H22N6S8", "space_group": "P-1", "property": "optical response and colour of a metal", "method": {"name": "r²SCAN+rVV10", "program": "dft", "known_error": "In our tests on 21 metals, its reflectance near 633 nm missed the measured one by 4 percentage points in the median, but by 19 to 28 in copper, TiN and AuAl₂, and in an earlier test by 38 in VN."}, "notes": ["The spectrum is that of independent particles, without local fields or spin–orbit coupling. The free electrons' damping isn't calculated, but taken as 0.1 eV. The transitions between bands are smeared by 0.1 eV, and their lifetimes, which would smooth peaks and dips, are left out.", "A reflectance is a flat surface's at normal incidence, and the colour is that of its mirror reflection in daylight. They and ε are means over polarisations. The film is free-standing and has that mean ε, and the sunlight is AM1.5G. The sphere is far smaller than the wavelength, and a value for a range is a mean over photon energy. The dip is the lowest clear local minimum from 390 to 750 nm, and its place is only rough."], "caution": "The crystal's structure or ground state is in some doubt; see the notes after the results.", "structure": {"cell": {"a": 7.179, "b": 8.407, "c": 12.32, "alpha": 100.69, "beta": 99.28, "gamma": 90.77}, "sites": [["C", "2i", 0.0326, 0.0609, 0.0455], ["C", "2i", 0.1159, 0.3368, 0.1789], ["C", "2i", 0.1415, 0.5162, 0.2134], ["C", "2i", 0.1615, 0.2246, 0.2435], ["C", "2i", 0.1914, 0.8509, 0.5381], ["C", "2i", 0.2147, 0.6292, 0.6318], ["C", "2i", 0.2443, 0.2557, 0.3651], ["C", "2i", 0.2409, 0.7979, 0.6405], ["C", "2i", 0.2904, 0.1645, 0.6926], ["C", "2i", 0.3139, 0.8933, 0.7452], ["C", "2i", 0.4132, 0.1166, 0.884], ["C", "2i", 0.4595, 0.9899, 0.9436], ["C", "2i", 0.4597, 0.1817, 0.6358], ["H", "2i", 0.0113, 0.5754, 0.1878], ["H", "2i", 0.2107, 0.1547, 0.4039], ["H", "2i", 0.1801, 0.5517, 0.3039], ["H", "2i", 0.1623, 0.1186, 0.6346], ["H", "2i", 0.1898, 0.365, 0.4094], ["H", "2i", 0.2529, 0.5609, 0.174], ["H", "2i", 0.2604, 0.2803, 0.741], ["H", "2i", 0.3983, 0.2715, 0.3769], ["H", "2i", 0.4146, 0.7784, 0.3021], ["H", "2i", 0.4337, 0.2716, 0.5825], ["H", "2i", 0.4889, 0.0672, 0.5848], ["N", "2i", 0.1519, 0.8835, 0.45], ["N", "2i", 0.1876, 0.4901, 0.6204], ["N", "2i", 0.3329, 0.0557, 0.7728], ["S", "2i", 0.0257, 0.2635, 0.039], ["S", "2i", 0.1243, 0.0226, 0.1764], ["S", "2i", 0.3987, 0.7995, 0.858], ["S", "2i", 0.437, 0.3143, 0.9383]], "relaxed_in": "r²SCAN+rVV10", "starting_structure": "a measured one from the Crystallography Open Database"}, "values": {"unscreened_plasma_energy_of_free_electrons_eV": null, "polarisation_of_plasmon_and_onset": "none, as they are those of the mean ε", "lowest_plasmon_eV": null, "interband_onset_eV": null, "reflectance_percent": {"450 nm": 11, "550 nm": 9, "633 nm": 16, "650 nm": 15}, "permittivity_at_633_nm": {"ε1": 3.8, "ε2": 2.6}, "dip_in_reflectance": {"wavelength_nm": 500, "reflectance_percent": 7}, "interband_ε2": {"0.5 eV": 0.42, "0.75 eV": 0.33, "1 eV": 0.0, "1.25 eV": 0.3, "1.5 eV": 5.9, "2 eV": 2.8, "3 eV": 1.3, "5 eV": 1.2}, "colour_CIELAB": {"L*": 40, "a*": 16, "b*": 1, "C*": 16}, "sunlight_absorbed_by_an_opaque_piece_percent": 83, "daylight_through_a_10_nm_film_percent": 84, "width_of_hyperbolic_range_eV": 0.45, "absorption_of_a_small_sphere_in_water_um2_per_um3": {"400 to 700 nm": 5.8, "700 to 1350 nm": 2.8}, "mean_interband_ε2_from_800_to_2500_nm": 1.0}, "ground_state": {"method": "r²SCAN+rVV10", "program": "dft", "energy_above_hull_meV_per_atom": 279, "magnetic_order": "none"}, "notes_on_the_results": {"notes": ["In this method it is a semimetal, whose few free carriers depend on how the Fermi level is smeared. Their plasma energy comes out about 0.5 eV (0.8 along a, 0.2 along b and 0.0 perpendicular to the ab plane), which is too rough to count as a value, and the plasmon gets none either.", "Up to 8 eV, the mean ε₂ of the transitions between bands has 7 peaks, of which the lowest in energy and the most prominent are 6.3 at 1.5 eV, 3.0 at 3.6 eV, 2.0 at 4.4 eV and 4.3 at 6.1 eV. It is already over 1 at 0.3 eV, the lowest energy that is looked at, so no onset is given. But it falls under 1 higher up. Counting only energies below 5 eV, it stays there longest from 0.36 eV, and that stretch ends at 1.32 eV.", "At 633 nm, by axis, ε is 2.4 + 0.16i at 26° from a, 2.9 + 4.4i at 57° from c and 6.1 + 3.3i at 33° from b. Depending on the polarisation, the reflectance runs from 5 to 23%, a contrast of 19 points by the unrounded values.", "Between 0.5 and 5 eV, a small sphere of it in water absorbs with its most prominent peak at 0.52 eV, where its cross-section for each volume is 28 μm² per μm³ and ε is −3.6 + 0.66i for the polarisation that absorbs most. The sphere's plasmon needs ε₁ near −3.5 and a small ε₂.", "From 0.3 eV, the lowest energy that is looked at, to 0.75 eV the crystal is hyperbolic: ε₁ is negative for one polarisation and positive for another, and in both larger in size than ε₂. The loss matters least at 0.48 eV, where ε is −4.8 + 0.86i at 4° from a and 6.8 + 0.05i at 27° from c. Its upper end is set by the negative ε₁, and just beyond it ε is −0.14 + 0.17i at 6° from a.", "The remaining notes are on the crystal's structure and ground state.", "Its volume ends 5% smaller than in the measured structure from which it began. The calculation leaves out thermal and zero-point expansion.", "The ground state's bands, in r²SCAN+rVV10, touch or overlap only slightly, and that functional can close a real gap."]}, "run_times": {"this_property": ["r²SCAN+rVV10 single point with independent-particle optics (62 atoms, 90 k-points, 333 bands, k·p interpolation between the k-points): 5.3 min on 16 vCPUs (Intel Xeon)."]}}